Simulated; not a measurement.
{"formula": "CoCO3", "space_group": "R-3c", "property": "relaxed structure and ground state", "method": {"name": "rev-vdW-DF2", "program": "VASP 6.6.1", "in_general": "The crystal is relaxed with density functional theory in VASP, a plane-wave PAW code, using rev-vdW-DF2, a nonlocal van der Waals functional, with spin. DFT starts from a learned potential's guess (PET-MAD or PET-OMat) where that lies near the starting structure, and from the starting structure too where the guess goes far. A few collinear magnetic orders are tried wherever a moment survives, and the relaxation keeps the starting symmetry unless such an order lowers it. All this is at 0 K, for perfectly ordered crystals, without zero-point energy, spin–orbit coupling or a Hubbard U. VASP gives the energies, forces and stresses, and our own optimiser moves the atoms and the cell, with the stress corrected for the finite cutoff.", "caveats": ["This functional's exchange is a GGA's, which makes a magnetic insulator's gap far too narrow, or closes it. In our test rev-vdW-DF2 gave NiCl₂ 1.0 eV, where HSE06 gave 4.2."]}, "notes": ["This functional's exchange is a GGA's, which makes a magnetic insulator's gap far too narrow, or closes it. In our test rev-vdW-DF2 gave NiCl₂ 1.0 eV, where HSE06 gave 4.2."], "values": {"volume_Å3_per_atom": 9.26, "density_g_per_cm3": 4.27, "formation_energy_eV_per_atom": -1.186, "band_gap_eV": 0.3, "least_direct_gap_eV": 0.44, "magnetic_order": "antiferromagnetic", "net_spin_moment_μB_per_formula_unit": 0.0, "largest_atomic_spin_moment_μB": 2.46}, "structure": {"cell": {"a": 4.659, "c": 14.777}, "sites": [["Co", "6b", 0, 0, 0], ["C", "6a", 0, 0, 0.25], ["O", "18e", 0.2781, 0, 0.25]], "relaxed_in": "rev-vdW-DF2", "starting_structure": "a measured one from the Crystallography Open Database", "before_relaxation": {"space_group": "R-3c", "cell": {"a": 4.662, "c": 14.963}, "sites": [["Co", "6b", 0, 0, 0], ["C", "6a", 0, 0, 0.25], ["O", "18e", 0.2766, 0, 0.25]]}}, "measured": ["Measured at an unlisted temperature: a = 4.662 Å and c = 14.963 Å (Pertlik, Acta Crystallographica C, 1986; COD 9007713). The relaxed volume is 1.4% smaller. In the measured cell, the relaxed fractional coordinates put every atom within 0.01 Å of its measured place."], "notes_on_the_results": {"notes": ["Relaxed CoCO₃: space group R-3c, 10 atoms in the primitive cell, 9.26 Å³ per atom, 4.27 g/cm³", "Neighbours: Co has 6 O at 2.10 Å [CoO₆ octahedron]. C has 3 O at 1.30 Å. O has 1 C at 1.30 Å and 2 Co at 2.10 Å. The shortest Co–Co distance is 3.65 Å.", "Formation energy: −1.186 eV per atom, from ferromagnetic hcp Co (space group P6_3/mmc), graphite (space group P6_3/mmc) and O₂ molecules.", "Magnetism: antiferromagnetic, with no net moment. Spins are opposed in all of the Co–Co pairs at 3.65 Å and in none at 4.66 Å. The spins form alternating (001) layers, 2.5 Å apart. The moments within atomic spheres, whose radii are about 0.4 of each atom's shortest bond and so grow with it, are Co ±2.46 μB.", "This is the lowest state found from seven collinear starts. On the structure relaxed from parallel spins, rougher runs with fewer k-points give the states these energies in meV per Co, by the share of Co–Co pairs that are opposed: this order (all at 3.64 Å and none at 4.66 Å), −18.2; 1/3 at 3.64 Å and 2/3 at 4.66 Å, −16.1; half at 3.64 Å and 2/3 at 4.66 Å, −12.9; 2/3 at 3.64 Å and 2/3 at 4.66 Å, −12.2; parallel, 0. With each relaxed and with the full k-points, this state lies 18.2 meV per Co below parallel spins. The list leaves out further states, from −10.4 up.", "Band gap (rev-vdW-DF2): 0.30 eV, indirect, from a point near k = (0.12, 0.31, 0.76) to the zone-boundary point k = (0, 0, 1.5). The least direct gap is 0.44 eV, at the zone-boundary point k = (0, 0, 1.5). Here k is in the reciprocal axes of the conventional cell."]}, "run_times": {"this_calculation": ["VASP, rev-vdW-DF2 single point, 9 runs (10 atoms): from 26 s (4×4×4 k-mesh, spin-polarised, light settings) to 1.7 min (245 k-points, spin-polarised) on 16 vCPUs, summing to 8.6 min.", "VASP, rev-vdW-DF2 single point, 5 runs (20 atoms, spin-polarised, light settings): from 59 s (50 k-points) to 2.5 min (54 k-points) on 32 vCPUs, summing to 7.8 min.", "The learned potential PET-OMat, finite-difference Hessian to precondition DFT's relaxation, 2 runs (10 atoms): 7 to 12 s each on 4 vCPUs (AMD EPYC).", "VASP, rev-vdW-DF2 relaxation, 2 runs (10 atoms, spin-polarised): 4.4 min (100 k-points, 4 steps) and 5.5 min (245 k-points, 3 steps) on 16 vCPUs (AMD EPYC).", "VASP, rev-vdW-DF2 single point with band energies (10 atoms, 245 k-points, bands at 314 k-points, spin-polarised): 6.2 min on 16 vCPUs (AMD EPYC).", "Together these used 11 vCPU-hours."]}}